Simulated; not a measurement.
{"formula": "Rb2AgAuBr6", "space_group": "I4/mmm", "property": "Bader charges", "method": {"name": "r²SCAN+rVV10, with Bader's analysis of the density", "program": "our DFT code", "known_error": "In our tests on over 100 crystals, our DFT code's and VASP's mean charges of an element differed by 0.01 e in the median, and by about 0.3 e at most, in perchlorates, where our DFT code's match a calculation with all the electrons."}, "notes": ["Sites are numbered by element in the order of the structure's list, and are given only where an element's atoms differ by 0.05 e or more.", "A Bader charge is not an oxidation state: in a salt it's usually smaller, and in an alloy it also counts how the atoms share the space.", "Our own script averages the atoms' charges, and gives any maximum of the density on a bond between two like atoms of a non-metal or metalloid to those atoms.", "The values leave out spin–orbit coupling.", "The remaining notes are on the crystal's structure and ground state.", "r²SCAN+rVV10 puts Cu's and Ag's filled d levels too high, so such a compound's gap is typically 1 to 2 eV too narrow, and can close."], "values": {"mean_charges_e": {"Rb": 0.88, "Ag": 0.55, "Au": 0.49, "Br": -0.47}, "charges_of_unlike_sites_e": {"Br1": -0.58, "Br2": -0.41}, "mean_basin_volumes_Å3": {"Rb": 31.1, "Ag": 18.0, "Au": 19.8, "Br": 36.5}}, "structure": {"cell": {"a": 7.508, "c": 11.313}, "sites": [["Rb", "4d", 0, 0.5, 0.25], ["Ag", "2a", 0, 0, 0], ["Au", "2b", 0, 0, 0.5], ["Br", "4e", 0, 0, 0.2236], ["Br", "8h", 0.2657, 0.2657, 0]], "relaxed_in": "r²SCAN+rVV10", "starting_structure": "a calculated one from the Alexandria database"}, "ground_state": {"method": "r²SCAN+rVV10", "program": "our DFT code", "energy_above_hull_meV_per_atom": 0, "magnetic_order": "none"}, "run_times": {"this_property": ["Our DFT code, r²SCAN+rVV10 single point with Bader charges (10 atoms, 5×5×5 k-mesh): 33 s on 4 vCPUs (Intel Xeon)."]}}